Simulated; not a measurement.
{"formula": "C12H8Ag2FeN8", "space_group": "C2/c", "property": "spin–orbit splittings at the band edges", "method": {"name": "r²SCAN with spin–orbit coupling", "program": "dft", "known_error": "In our tests on 11 semiconductors with no atom heavier than tellurium, r²SCAN's split-off energies were typically 5% under the measured ones (in Carrier and Wei, arXiv:cond-mat/0403409), while its gaps are usually too narrow, and its spin splittings have had only one test against measurement (Sakano et al., arXiv:1205.3005)."}, "notes": ["The bands, and so the gap, were made self-consistent with spin–orbit coupling, with no atom moved.", "The crystal has an inversion, which with time reversal keeps every level twofold, so no band's spins are split.", "Coordinates of k are in the reciprocal axes of the conventional cell.", "The remaining notes are on the crystal's structure and ground state.", "The gap in r²SCAN+rVV10 is typically 20 to 30% too narrow, by our tests."], "caution": "The crystal's structure or ground state is in some doubt; see the notes after the results.", "structure": {"cell": {"a": 6.813, "b": 15.628, "c": 13.19, "beta": 97.88}, "sites": [["Ag", "4e", 0, 0.3302, 0.25], ["Ag", "4e", 0, 0.5131, 0.25], ["Fe", "4a", 0, 0, 0], ["C", "8f", 0.0467, 0.314, 0.9236], ["C", "8f", 0.0851, 0.1582, 0.1156], ["C", "8f", 0.1398, 0.257, 0.8659], ["C", "8f", 0.1507, 0.3865, 0.9596], ["C", "8f", 0.2139, 0.3795, 0.3681], ["C", "8f", 0.2348, 0.4831, 0.6676], ["N", "8f", 0.156, 0.0075, 0.392], ["N", "8f", 0.162, 0.0997, 0.0575], ["N", "8f", 0.1772, 0.0775, 0.5781], ["N", "8f", 0.1766, 0.2275, 0.1553], ["H", "8f", 0.0645, 0.1471, 0.3691], ["H", "8f", 0.102, 0.3032, 0.559], ["H", "8f", 0.0699, 0.1979, 0.8365], ["H", "8f", 0.0861, 0.4336, 1.0051]], "relaxed_in": "r²SCAN+rVV10", "starting_structure": "a measured one from the Crystallography Open Database"}, "values": {"r²SCAN_gap_without_the_coupling_eV": 1.79, "r²SCAN_gap_with_the_coupling_eV": 1.78, "valence_top_at": "zone-boundary point k = (0.5, 0.5, 0)", "conduction_bottom_at": "Γ", "valence_spin_splitting_meV": 0, "valence_spin_splitting_coefficient_α_eV_Å": 0, "conduction_spin_splitting_meV": 0, "conduction_spin_splitting_coefficient_α_eV_Å": 0}, "ground_state": {"method": "r²SCAN+rVV10", "program": "dft", "energy_above_hull_meV_per_atom": 286, "magnetic_order": "none"}, "notes_on_the_results": {"notes": ["Without the coupling, neither edge is a threefold level that lies clear of the other bands, so no split-off energy is given.", "The remaining notes are on the crystal's structure and ground state.", "Its volume ends 12% smaller and its cell's c ends 7% shorter than in the measured structure from which it began, which is beyond the usual error.", "An atom of Fe has a shortest bond of 1.89 Å, against 2.12 in the starting structure. So it may have ended in a lower spin state than the real crystal's, and then the structure, moments and gap aren't the real one's."]}, "run_times": {"this_property": ["r²SCAN single point, 2 runs (62 atoms): 9 s (16 k-points) and 26 s (75 k-points) on 16 vCPUs (AMD EPYC).", "r²SCAN single point with band energies, 3 runs (62 atoms, 16 k-points): from 21 s (bands at 15 k-points) to 24 s (bands at 39 k-points) on 16 vCPUs (AMD EPYC), summing to 67 s.", "r²SCAN+SOC single point with band energies (62 atoms, 16 k-points, with a search for the band edges over many further k-points): 37 s on 16 vCPUs (AMD EPYC).", "Together these used 37 vCPU-minutes."]}}